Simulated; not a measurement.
{"formula": "Yb2Ni21B6", "space_group": "Fm-3m", "property": "plasma frequency and Fermi velocity", "method": {"name": "r²SCAN", "program": "The DFT code and BoltzTraP2 26.3.1", "known_error": "In our tests on 28 metals, its plasma frequencies missed the measured ones by 13% in the median and were mostly too high, most of all in the magnets Fe and FeSn, at 1.7 and 2.6 times the measured."}, "notes": ["BoltzTraP2 interpolated the bands from 35 irreducible k-points. The sums over the Fermi surface are at 300 K, without spin–orbit coupling. The plasma frequency is Drude's, unscreened. All electrons are taken to have one mean free path λ, which isn't calculated. Correlations that make electrons heavier are left out.", "These are the figures of the magnetic order that is given, and can change much with that order.", "The remaining notes are on the crystal's structure and ground state.", "r²SCAN binds trivalent Yb too weakly, by about 0.6 eV for each Yb atom beyond its usual error, and divalent YbCl₂ by 0.4, in our tests against measurement. It also puts Yb's filled 4f levels too high, which narrows the gap of a compound of divalent Yb or closes it.", "r²SCAN can give a metal moments that are too large, or that the real one lacks, and can choose the wrong order."], "caution": "The crystal's structure or ground state is in some doubt; see the notes after the results.", "values": {"plasma_frequency_eV": 2.46, "rms_fermi_velocity_1e5_m_per_s": 1.61, "resistivity_times_mean_free_path_1e-16_ohm_m2": 20.3, "spin_polarisation_of_current_percent": 60}, "structure": {"cell": {"a": 10.556}, "sites": [["Yb", "8c", 0.25, 0.25, 0.25], ["Ni", "4a", 0, 0, 0], ["Ni", "32f", 0.3876, 0.3876, 0.3876], ["Ni", "48h", 0, 0.1681, 0.1681], ["B", "24e", 0.2712, 0, 0]], "relaxed_in": "r²SCAN", "starting_structure": "a calculated one from the Materials Project"}, "ground_state": {"method": "r²SCAN", "program": "dft", "energy_above_hull_meV_per_atom": 16, "magnetic_order": "ferromagnetic", "kind_of_order_is_decided_in_this_method": false}, "notes_on_the_results": {"notes": ["The mean plasma frequency is 2.20 eV for the majority spin and 1.09 eV for the minority spin, which add in squares. In these sums the two spins have 0.17 and 0.74 states per eV and atom, with root-mean-square velocities of 3.34 and 0.79 × 10⁵ m/s. With one relaxation time, the current's spin polarisation is 60%, in favour of the majority spin.", "The remaining notes are on the crystal's structure and ground state.", "The magnetic order is undecided, since the lowest states are too close to rank with confidence.", "Spin–orbit coupling takes the ground state's density of states at the Fermi level from 0.84 to 1.11 per eV per atom. So large a change may come from a sharp peak, and is then unreliable."]}, "run_times": {"this_property": ["r²SCAN single point with band energies, 4 runs (29 atoms, 8×8×8 k-mesh, spin-polarised): from 11 min (bands at 20 k-points) to 35 min (bands at 160 k-points) on 16 vCPUs, summing to 88 min.", "BoltzTraP2, band interpolation and Boltzmann transport, 2 runs (29 atoms, 36 bands): 11 s (20 irreducible k-points) and 11 s (35 irreducible k-points) on 4 vCPUs (AMD EPYC).", "Together these used 23 vCPU-hours."]}}